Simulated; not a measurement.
{"property": "core-level binding energies and their shifts (XPS)", "surface": "bare C54-TiSi₂(001)", "species": "GeCl4 (germanium tetrachloride), after a reaction on the surface. It is split into Ge (bonded to the surface's Si) and 4 × Cl (bonded to the surface's Ti). Within the adsorbate 4 Ge–Cl bonds opened.", "structure_from": "r²SCAN+rVV10 in our DFT code relaxed it, after a search with a learned potential. That search was for the whole adsorbate and met this product on the way, so other products may lie lower, and the barrier to it wasn't calculated. In that functional it lies at -6.51 eV from the clean slab and the free adsorbate.", "series": ["Core levels of the products of the adsorption of the compounds MCl4 on bare C54-TiSi₂(001), changing the central atom M", "Core levels of the products of the adsorption of GeCl4 on bare silicides and aluminides, changing the compound"], "slab": "The slab was cut from the bulk crystal, with 4 atomic layers. The lowest 2 are held at the bulk's places. Here its cell has 32 Ti, 64 Si, Ge and 4 Cl in all, on 1.57 nm², which makes 0.64 of the added species per nm². This four-layer slab takes a slight (2×1) distortion, which is calculated and not a measured one. The clean face is metastable, as a rearranged form of a slab of 96 atoms lies about 1.1 eV lower in r²SCAN+rVV10.", "definition": "A binding energy is the energy that takes one electron out of that atom's core shell, with the other electrons relaxed and the nuclei held, as in the main line of an X-ray photoelectron spectrum (XPS). It counts from the Fermi level. For a shift from a gas, the clean face's work function is added. A shift is this line less the other, so that a positive one is a higher binding energy. Its initial-state part is the change in the depth of the shell's Kohn–Sham level without a hole, and its final-state part is the rest, which is negative where the hole is better screened. Satellites, multiplets and vibrations are left out.", "method": "Plane-wave PAW DFT in VASP 6.6.1, in r²SCAN, RPBE and PBEsol, all on that one structure, with a cutoff of 450 eV, real-space projectors, Gaussian smearing of 0.15 eV, a Γ-centred 3×3 mesh, and the Coulomb kernel cut off across the vacuum. The PAW files are Ti_sv, Si_GW, Ge_d and Cl_GW. Each energy is the difference of two self-consistent total energies, with and without the hole (ΔSCF). The hole is spherical and has no spin, and the rest of the core is frozen. The runs have no spin. The electron goes to the Fermi level. Our own classical correction, for a charge and its mirror image with the calculated dipole, takes out the repulsion of the hole's periodic images. Ge's 3d shell is in the valence, so a hole in its 3p shell stands in for one in 3d. Charges are Bader's, from critic2, and count the hole's own. They're only a rough guide to a shift, since a hole makes its atom's basin swell, and the border between two atoms of one element moves easily. So a species' gain of Bader electrons overstates what the hole draws from the slab, most of all where its atom is bonded to the surface. A bond here is a distance within about 0.4 Å of the sum of two covalent radii.", "scale": "The calculation gives only differences, so each functional is made to match one measured line of each element, which no shift depends on: Ge 3d5/2 at 36.85 eV in GeH4 gas (our estimate from the unresolved doublet's 36.9 eV in Perry and Jolly, 1973, on a later calibration); Cl 2p3/2 at 207.39 eV in HCl gas (as given by Beach, 1985); Ti 2p3/2 at 453.8 eV from the Fermi level in titanium (as given by the X-Ray Data Booklet); Si 2p3/2 at 107.1 eV in SiH4 gas (our estimate from the 107.3 eV that Ozaki et al., 2016 give for Si 2p, which we take for the doublet's centre).", "known_errors": "Our lab check was on faces of metals, clean and with atoms or small molecules. r²SCAN missed 19 measured shifts of the substrate's own top atoms by 0.07 eV on average, or 20% of their mean size (RPBE by 0.06 eV and PBEsol by 0.06 eV), and by 0.1 at most, and had the right sign in 15 of the 15 of 0.2 eV or more. It missed 34 binding energies by 0.20 eV on average, or 0.05% (RPBE by 0.26 eV and PBEsol by 0.27 eV), and by 0.7 at most. In a change of those from one species or surface to another it missed by 0.29 eV, or 23% of the changes' mean size. That met our own marks. It had no case like this one, with such a species on this sort of substrate, so these values' errors may be larger. The scale of Ti is set in a metallic crystal, and carries over to other materials less well. On such scales r²SCAN's binding energies of gases were off from measurements by -0.1 to +0.1 eV for Sn, -1.2 to -0.3 eV for Ti, -1.1 to -0.3 eV for Cr, +0.3 to +0.4 eV for Fe and +0.2 to +0.9 eV for Co (at most 0.3%), and no other element was tested. A distance between such a line and another element's has that error too, and shifts between like compounds should be surer. On the molecules by which we chose the PAW files, r²SCAN's shifts differed on average from those of all-electron PySCF, whose whole core relaxes, by 0.04 eV for Ge (1%; 5 molecules; 0.10 eV in the final-state part alone), 0.09 eV for Cl (3%; 7 molecules; 0.03 eV in the final-state part alone), 0.09 eV for Ti (3%; 3 molecules; 0.10 eV in the final-state part alone) and 0.18 eV for Si (7%; 6 molecules; 0.11 eV in the final-state part alone). In tests on Al, Cu or Ru, a line moved by 0.02 eV on average and 0.07 at most with the holes twice as far apart, at the same coverage (6 holes, in PBEsol); by 0.01 eV on average and 0.02 at most with a finer k-mesh (6 holes, in PBEsol); by 0.04 eV on average and 0.14 at most with a cutoff of 600 eV and exact projectors (6 holes, in r²SCAN). At the top of a tall species the holes' distance moved one by 0.11 eV. No thicker slab of a metal was tested. No shift of a surface species from a free molecule was checked against measurements, and such a one also has the error of the face's vacuum level. The lines are for this coverage, and include the field of the species in the other cells. In three PBEsol tests outside metals, a quarter of the coverage moved a line by 0.14 to 0.37 eV, or 14 to 27% of the species' change to the vacuum level. A line also depends on its structure: bonds 0.02 Å shorter moved one molecule's Hf 4f by 0.22 eV.", "substrate": {"about": "Its own lines are of a hole in a supercell of 108 atoms of the bulk crystal, at the slab's calculated lattice. The scales' crystals have lattices of their own, so even a pure metal's line can differ a little from the one that sets its scale.", "binding_energy_eV": {"Ti 2p3/2": {"r²SCAN": 453.35, "RPBE": 453.39, "PBEsol": 453.36}, "Si 2p3/2": {"r²SCAN": 98.97, "RPBE": 99.08, "PBEsol": 99.16}}, "clean_face's_work_function_eV": {"r²SCAN": 3.76, "RPBE": 3.66, "PBEsol": 3.84}, "work_function_with_the_species_in_r²SCAN_eV": 4.8}, "lines": [{"line": "Ge 3d5/2", "atom": "Ge1", "which_is": "Ge, bonded to 2 Si of the surface", "atoms_like_it_with_itself": 1, "bond_lengths_ang": {"surface Si": [2.48, 2.48]}, "height_over_the_clean_face's_outermost_heavy_atom_ang": 2.1, "binding_energy_eV": {"r²SCAN": 28.98, "RPBE": 29.11, "PBEsol": 29.12}, "shifts": [{"from": "free GeCl4's Ge bonded to 4 Cl", "eV": {"r²SCAN": -6.68, "RPBE": -6.46, "PBEsol": -6.29}, "initial-state_part_in_r²SCAN_eV": -3.68, "final-state_part_in_r²SCAN_eV": -3.0}], "in_r²SCAN": {"bader_charge_without_and_with_the_hole_e": [0.35, -0.03], "species'_gain_of_bader_electrons_with_the_hole": 1.36, "correction_for_the_hole's_images_already_included_eV": 0.0}}, {"line": "Cl 2p3/2", "atom": "Cl2", "which_is": "Cl, bonded to Ti of the surface", "atoms_like_it_with_itself": 2, "bond_lengths_ang": {"surface Ti": [2.26]}, "height_over_the_clean_face's_outermost_heavy_atom_ang": 2.4, "binding_energy_eV": {"r²SCAN": 197.92, "RPBE": 197.96, "PBEsol": 198.01}, "shifts": [{"from": "free GeCl4's Cl bonded to Ge", "eV": {"r²SCAN": -4.84, "RPBE": -4.79, "PBEsol": -4.66}, "initial-state_part_in_r²SCAN_eV": -2.2, "final-state_part_in_r²SCAN_eV": -2.64}], "in_r²SCAN": {"bader_charge_without_and_with_the_hole_e": [-0.61, -0.01], "species'_gain_of_bader_electrons_with_the_hole": 0.5, "correction_for_the_hole's_images_already_included_eV": -0.01}}, {"line": "Cl 2p3/2", "atom": "Cl3", "which_is": "Cl, bonded to Ti of the surface", "atoms_like_it_with_itself": 2, "bond_lengths_ang": {"surface Ti": [2.31]}, "height_over_the_clean_face's_outermost_heavy_atom_ang": 2.3, "binding_energy_eV": {"r²SCAN": 198.26, "RPBE": 198.3, "PBEsol": 198.36}, "shifts": [{"from": "free GeCl4's Cl bonded to Ge", "eV": {"r²SCAN": -4.5, "RPBE": -4.45, "PBEsol": -4.3}, "initial-state_part_in_r²SCAN_eV": -1.64, "final-state_part_in_r²SCAN_eV": -2.86}], "in_r²SCAN": {"bader_charge_without_and_with_the_hole_e": [-0.61, -0.03], "species'_gain_of_bader_electrons_with_the_hole": 0.62, "correction_for_the_hole's_images_already_included_eV": -0.01}}, {"line": "Ti 2p3/2", "atom": "Ti4", "which_is": "surface Ti bonded to 8 Si, and to Cl of the species", "atoms_like_it_with_itself": 4, "bond_lengths_ang": {"Si": "2.60 to 2.82", "species Cl": [2.26]}, "height_over_the_clean_face's_outermost_heavy_atom_ang": 0.1, "binding_energy_eV": {"r²SCAN": 454.24, "RPBE": 454.21, "PBEsol": 454.17}, "shifts": [{"from": "the substrate's own line", "eV": {"r²SCAN": 0.89, "RPBE": 0.82, "PBEsol": 0.81}, "initial-state_part_in_r²SCAN_eV": 1.11, "final-state_part_in_r²SCAN_eV": -0.22}], "in_r²SCAN": {"bader_charge_without_and_with_the_hole_e": [1.39, 0.99], "range_of_the_like_atoms'_initial-state_shifts_from_this_one_eV": [-0.02, 0.08], "correction_for_the_hole's_images_already_included_eV": 0.0}}, {"line": "Si 2p3/2", "atom": "Si5", "which_is": "surface Si bonded to 2 Si and 4 Ti, and to Ge of the species", "atoms_like_it_with_itself": 2, "bond_lengths_ang": {"Si": [2.52, 2.59], "Ti": [2.59, 2.78, 2.78, 2.93], "species Ge": [2.48]}, "height_over_the_clean_face's_outermost_heavy_atom_ang": 0.0, "binding_energy_eV": {"r²SCAN": 99.21, "RPBE": 99.3, "PBEsol": 99.41}, "shifts": [{"from": "the substrate's own line", "eV": {"r²SCAN": 0.24, "RPBE": 0.22, "PBEsol": 0.25}, "initial-state_part_in_r²SCAN_eV": 0.33, "final-state_part_in_r²SCAN_eV": -0.09}], "in_r²SCAN": {"bader_charge_without_and_with_the_hole_e": [-0.47, -1.02], "correction_for_the_hole's_images_already_included_eV": 0.0}}], "agreement_of_the_functionals": {"shifts_whose_sign_they_agree_on": 5, "shifts_whose_sign_they_disagree_on": 0, "their_mean_span": "0.18 eV, or 5% of the shifts' mean size"}, "clean_face's_top_atoms'_binding_energies_in_r²SCAN_eV": ["Si bonded to 2 Si and 4 Ti, 0.1 Å deep: 99.04", "Ti bonded to 8 Si, 0.1 Å deep: 453.74", "Ti bonded to 10 Si, 2.2 Å deep: 453.35", "Ti bonded to 10 Si, 2.1 Å deep: 453.68", "Si bonded to 2 Si and 5 Ti, 2.2 Å deep: 99.11"], "structure": {"about": "In Å, with z along the outward normal. The atoms with lines are numbered, and the rest of the species and the slab's nearest atoms follow.", "cell_ang": [[12.547, 0.0, 0.0], [-1.763, 12.492, 0.0], [0.0, 0.0, 19.0]], "atoms": ["Ge1 0.00 0.00 0.00", "Cl2 -4.17 0.82 0.29", "Cl3 -0.77 -2.58 0.26", "Ti4 -4.10 0.79 -1.96", "Si5 -1.39 0.20 -2.04", "Cl -4.76 -3.92 0.28", "Cl 0.73 2.61 0.27", "Ti -4.89 -3.92 -1.97", "Ti -0.49 -2.44 -2.02", "Ti 0.49 2.45 -2.02", "Si 1.48 -0.23 -1.98", "Si -0.91 -1.03 -4.19", "Ti -1.76 1.56 -4.21", "Si -3.21 -1.64 -2.21", "Si -4.49 2.12 -4.22", "Si -3.58 -0.48 -4.27", "Si -6.76 1.49 -2.21", "Si -4.93 3.45 -2.12", "Si -5.75 -1.46 -2.19", "Si -2.33 2.97 -2.19", "Ti -6.27 0.01 -4.23", "Si 0.93 1.03 -4.18", "Si -2.17 -4.64 -2.22", "Si 2.18 4.65 -2.21", "Si -0.42 5.02 -2.14"]}, "run_times": ["the ground state of a slab in VASP, in PBEsol and then RPBE and then r²SCAN (101 atoms): 2,843 s on 16 vCPUs (Intel Xeon).", "a core hole of a slab in VASP, in PBEsol and then RPBE and then r²SCAN, 5 runs (101 atoms): 2,383 to 5,226 s each on 16 vCPUs (AMD EPYC, Intel Xeon)."]}